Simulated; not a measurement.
{"formula": "VO(H2PO4)2", "space_group": "P4/ncc", "property": "electric field gradients and quadrupole couplings", "method": {"name": "r²SCAN+U (U = 1 eV on V)", "program": "dft", "known_error": "In our tests on 74 crystals, none a known magnet or with a U, 83 quadrupole couplings lay typically 10% from the measured ones, but small ones can be far off, and in four salts with nearly degenerate d orbitals Fe's Mössbauer splittings were mostly 1.6 to 3 times too large."}, "notes": ["The gradients are for atoms at rest. Vzz is the tensor's principal value of largest size. A coupling is the size of eQVzz/h, for the isotope's tabulated quadrupole moment Q (Stone, IAEA, INDC(NDS)-0833, 2021). A site's number counts its element's sites in the structure's order.", "The gradients are those of the magnetic state, whose order, uneven filling of the orbitals or slight distortion can give a site a gradient or an asymmetry that the structure's symmetry forbids. Where it makes a site's atoms differ, the largest is given. An NQR line leaves out the hyperfine field of that order, which would split it.", "Our tests had no ²H. Where water or a CH₃, NH₃ or NH₄ group turns, a measured coupling is an average, and can be far smaller.", "The remaining notes are on the crystal's structure and ground state.", "r²SCAN+U can choose the wrong magnetic order, or give one to a crystal that really has none.", "A U can give moments to a compound with one d electron that really has none, as it does the metal SrVO₃, and VO₂, whose ions really pair."], "caution": "Some of these results are doubtful; see the notes after them.", "structure": {"origin_choice": 2, "cell": {"a": 8.98, "c": 7.837}, "sites": [["V", "4c", 0.25, 0.25, 0.1984], ["H", "16g", 0.0779, 0.7125, 0.0554], ["P", "8f", 0.5402, 0.4598, 0.25], ["O", "4c", 0.25, 0.25, 0.4931], ["O", "16g", 0.0732, 0.1238, 0.7423], ["O", "16g", 0.1141, 0.6138, 0.0874]], "relaxed_in": "r²SCAN+U (U = 1 eV on V)", "starting_structure": "a measured one from the Crystallography Open Database"}, "values": {"sites": {"V": {"Vzz_1e21_V_per_m2": 5.15, "asymmetry": 0.0, "Vzz_axis": "along c (towards a neighbouring O)", "isotope": "51V", "quadrupole_coupling_size_MHz": 6.47, "highest_NQR_line_MHz": 1.39}, "H": {"Vzz_1e21_V_per_m2": 3.69, "asymmetry": 0.08, "isotope": "2H", "quadrupole_coupling_size_MHz": 0.255, "highest_NQR_line_MHz": 0.196}, "P": {"Vzz_1e21_V_per_m2": -3.96, "asymmetry": 0.5}, "O1": {"Vzz_1e21_V_per_m2": -0.48, "asymmetry": 0.0, "isotope": "17O", "quadrupole_coupling_size_MHz": 0.296, "highest_NQR_line_MHz": 0.089}, "O2": {"Vzz_1e21_V_per_m2": 9.71, "asymmetry": 0.28, "isotope": "17O", "quadrupole_coupling_size_MHz": 6.01, "highest_NQR_line_MHz": 1.78}, "O3": {"Vzz_1e21_V_per_m2": 13.0, "asymmetry": 0.89, "isotope": "17O", "quadrupole_coupling_size_MHz": 8.06, "highest_NQR_line_MHz": 2.17}}}, "ground_state": {"method": "r²SCAN+U", "program": "dft", "energy_above_hull_meV_per_atom": 0, "magnetic_order": "antiferromagnetic", "kind_of_order_is_decided_in_this_method": false}, "notes_on_the_results": {"notes": ["By Löwdin's projections, V's d orbitals hold 3.19 electrons, and dxy + dx²−y² − (dxz + dyz)/2 − dz² is +0.31, with z along the axis of Vzz. These counts move charge from anions to cations, so they compare only between sites with like neighbours, and to about 0.03 electron. A positive imbalance makes Vzz more positive, but uneven p orbitals, which aren't counted, often outweigh it.", "Where the asymmetry is near 1, Vzz's sign and axis say little.", "The remaining notes are on the crystal's structure and ground state.", "The magnetic order is undecided, since the lowest states are too close to rank with confidence.", "The electrons with a U may settle in several states, and this is the lowest that a search found in this cell."]}, "run_times": {"this_property": ["r²SCAN+U single point with electric field gradients (64 atoms, 72 k-points, spin-polarised): 89 s on 16 vCPUs (AMD EPYC).", "r²SCAN+U single point (64 atoms, 72 k-points, spin-polarised): 1.9 min on 16 vCPUs (AMD EPYC).", "Together these used 54 vCPU-minutes."]}}